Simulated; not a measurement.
{"formula": "Rb2PaOs3O12", "space_group": "C2", "property": "magnetic ground state among collinear orders", "method": {"name": "r²SCAN", "program": "dft", "known_error": "On oxides and halides that come out as metals without a U in our tests, it told rightly whether a magnet has a net moment or is an antiferromagnet in 25 of 44, and gave moments to 32 of 38 that have no magnetic order. Its competing phases and elements may have used any of our builds. Put on one zero, their energies agreed within 0.13 meV per atom in nine of ten, but about one magnetic run in fifty ended in another state."}, "notes": ["The moments are spins alone, and a site's is that within a sphere whose radius is about 0.4 of its atom's shortest bond. That holds only a third to three quarters of a 4d or 5d ion's spin.", "A label such as Os1 counts that element's sites, in the structure's order.", "The values with spin–orbit coupling rest on a further run, with no atom moved and the spins started along c. All the others leave it out.", "Few compounds of Pa have been made, so a missing competing phase is likelier than usual.", "Without a U, r²SCAN can turn an insulating oxide or halide with moments into a metal.", "The magnetic orders were compared without spin–orbit coupling, which is strong on Os, and can change which is lowest.", "r²SCAN can give a metal moments that are too large, or that the real one lacks, and can choose the wrong order."], "caution": "Some of these results are doubtful; see the notes after them.", "structure": {"cell": {"a": 12.458, "b": 7.231, "c": 7.52, "beta": 123.75}, "sites": [["Rb", "4c", 0.1127, 0, 0.8518], ["Pa", "2a", 0, 0.4912, 0], ["Os", "2b", 0, 0.4865, 0.5], ["Os", "4c", 0.249, 0.2391, 0.4996], ["O", "4c", 0.0781, 0.489, 0.8032], ["O", "4c", 0.1112, 0.2881, 0.5324], ["O", "4c", 0.1166, 0.6704, 0.5322], ["O", "4c", 0.1349, 0.2749, 0.1947], ["O", "4c", 0.1354, 0.705, 0.1949], ["O", "4c", 0.1982, 0.9875, 0.4683]], "relaxed_in": "r²SCAN", "starting_structure": "a calculated one from the Alexandria database"}, "values": {"magnetic_order": "antiferromagnetic", "kind_of_order_is_decided_in_this_method": true, "net_moment_μB_per_formula_unit": 0.0, "site_moments_μB": {"Os1": [0.64, -0.64], "Os2": [0.65, -0.65], "O4": [0.06, -0.06], "O5": [0.05, -0.05], "O1": [0.09, -0.09]}, "with_spin_orbit": {"sizes_of_spin_moments_μB": {"Os": 0.59}}, "without_it_on_the_same_k_points": {"sizes_of_spin_moments_μB": {"Os": 0.63}}, "list_of_orders": [{"order": "the ground state's order (spins opposed in 2/3 of the Os–Os pairs at 3.60 Å, 1/3 at 6.24 Å, 1/3 at 6.59 Å and 2/3 at 7.21 Å)", "energy_meV_per_magnetic_atom": -18.1}, {"order": "spins opposed in 2/3 of the Os–Os pairs at 3.60 Å, 1/3 at 6.24 Å, 2/3 at 6.59 Å and 2/3 at 7.21 Å", "energy_meV_per_magnetic_atom": -13.5}, {"order": "spins opposed in 2/3 of the Os–Os pairs at 7.21 Å (0.4 μB on only 1/3 of the Os)", "energy_meV_per_magnetic_atom": -2.0}, {"order": "no moments", "energy_meV_per_magnetic_atom": 0}]}, "ground_state": {"method": "r²SCAN", "program": "dft", "energy_above_hull_meV_per_atom": 28}, "notes_on_the_results": {"notes": ["By their coarse meshes of k-points, the list's energies can be several meV off.", "The crystal's relaxation began in space group R-3m with 18 atoms in the primitive cell, and didn't keep that symmetry.", "Spins are parallel out to 3.58 Å, and opposed in all of the Os2–Os2 pairs at 3.62 Å and in all of the Os1–Os2 pairs at 3.62 Å. The spins form (010) layers 1.8 Å apart, two up and two down. The pairs that O bridges at over 140° are Os–O–Os at 3.58 Å (140°), all parallel; and Os–O–Os at 3.62 Å (146 to 148°), all opposed.", "This is the lowest state found from 15 collinear starts. The list's distances and energies, per Os, are from rougher runs with fewer k-points, on one structure close to the final one. With the two compared states relaxed and with the full k-points, this state lies 42 meV per Os below the state without moments. The list leaves out further states, from +4.8 up.", "This order ends lower than in the list, after a relaxation that shifts atoms by up to 0.10 Å."]}}